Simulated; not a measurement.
{"formula": "BaTeO3", "space_group": "P2_1/m", "property": "point defect", "of": {"defect": "N on O's site", "site": ["O", "2e", 0.8453, 0.25, 0.8872]}, "method": {"name": "HSE06 supercell at one k-point, with the atoms held where r²SCAN left them after a search in PBEsol, and corrected for its size", "program": "VASP 6.6.1, with our DFT code for the band gap and the permittivities, and pydefect 0.10.1 for the correction", "known_error": "Only two deep acceptors' levels were checked, which were 0.06 and 0.13 eV deeper than measured; it binds localised holes less deeply than our study in r²SCAN, by up to 2 eV in the widest gaps."}, "notes": ["VASP then ran HSE06 on six of the defect's structures and on the perfect cell, with the atoms held. Those are the states that were stable in r²SCAN or might become so, and the hybrid hasn't tested any other charge. The valence-band top is the perfect cell's highest level, moved by r²SCAN's step from its k-point to the true top, and the gap of 3.9 eV is HSE06's by our DFT code. These values leave out spin–orbit coupling, which hardly changes the ground state's gap.", "The remaining notes are on the crystal's structure and ground state.", "The gap in r²SCAN is typically 20 to 30% too narrow, by our tests."], "caution": "Some of these results are doubtful; see the notes after them.", "structure": {"cell": {"a": 4.638, "b": 5.937, "c": 7.102, "beta": 106.33}, "sites": [["Ba", "2e", 0.1608, 0.25, 0.3107], ["Te", "2e", 0.4292, 0.25, 0.8505], ["O", "2e", 0.8453, 0.25, 0.8872], ["O", "4f", 0.3223, 0.0123, 0.672]], "relaxed_in": "r²SCAN", "starting_structure": "a measured one from the Crystallography Open Database"}, "values": {"host_band_gap_eV": 3.9, "stable_charges": [3, 1, -1], "further_charges_may_be_stable": true, "transition_levels": [{"charges": "+3/+1", "above_valence_band_eV": 1.28, "below_conduction_band_eV": 2.61}, {"charges": "+1/-1", "above_valence_band_eV": 1.86, "below_conduction_band_eV": 2.04}]}, "ground_state": {"method": "r²SCAN", "program": "our DFT code", "energy_above_hull_meV_per_atom": 0, "magnetic_order": "none"}, "repeats": [{"of": "the study of a defect in HSE06", "report": ["Our DFT code repeated one HSE06 run for each charge that counts, on the structure that was picked from VASP's runs, with its own PAW files. Counting from the valence-band top, it has (+3/+1) at 1.27 eV (1.28 eV); (+1/−1) at 1.91 eV (1.86 eV). VASP's values are in brackets. The gap, the step from the supercell's k-point to the true valence-band top and the permittivity weren't repeated. Our DFT code's orbitals weren't examined, so VASP's runs decide which states count."], "run_times": {"this_calculation": ["Our DFT code, HSE06 single point, 6 runs (60 atoms, 1 k-point): from 48 s to 2.3 min (spin-polarised) on 16 vCPUs (AMD EPYC), summing to 8.6 min.", "pydefect, finite-size charge corrections, 4 runs: 2 s each on 4 vCPUs (AMD EPYC), summing to 8 s.", "Our DFT code, r²SCAN single point with band energies (10 atoms, 108 k-points, bands at 26 k-points): 16 s on 4 vCPUs (AMD EPYC).", "Together these used 2.3 vCPU-hours."]}}], "notes_on_the_results": {"notes": ["Charges from +3 to −1 were calculated, in a supercell of 60 atoms whose images lie 11.2 Å apart. There, at one mean-value k-point, away from Γ, VASP relaxed 17 defect structures with PBEsol, and then, with r²SCAN, the best at each charge that the defect held. A relaxation stops, often at its first step in the second functional, once it is predicted to gain under 4 meV more in the first or 8 meV in the second, and that gain is counted. One that runs out of steps may have up to 50 meV left. The size correction (after Kumagai and Oba) uses a static permittivity of 8.9 to 19.6 by axis. Of two sites it is on the one that is lowest at a charge of −1, by 0.14 eV in PBEsol. Its other charges were started only there, and on another site its levels may differ.", "As the Fermi level rises through the gap, the defect's charge goes from +3 to +1, then −1. (+3/+1) lies 1.28 eV above the valence-band top and 2.61 eV below the conduction-band bottom. It takes more than one electron at once (negative U), and there the charge +2 lies 0.18 eV higher. (+1/−1) lies 1.86 eV above the valence-band top and 2.04 eV below the conduction-band bottom. It takes more than one electron at once, but there the charge 0 lies 0.02 eV higher, so near that a negative U isn't shown.", "Counting from the valence-band top, the study from r²SCAN's energies, in the same gap, has (+3/+1) at 1.11 eV; (+1/0) unsettled at 1.54 eV; (0/−1) at 1.95 eV. That study's energy at a charge of 0 isn't plain r²SCAN's, whose self-interaction tends to spread a carrier. The trapped hole's energy is taken from its orbital, as calculated in the same structure without that carrier.", "At a charge of −1, it has 1 Te at 1.90 Å, where O had 1 Te at 1.87 Å, and lies 0.3 Å off the site. At a charge of +1, it has 2 Te at 1.91 to 2.00 Å, where O had 1 Te at 1.87 Å, and lies 0.5 Å off the site, and one O atom has moved 1.4 Å towards the defect's site. At a charge of +3, with two unpaired electrons and 93% of the atoms' spin on one N and one O, it has 1 O at 1.24 Å, where O had 1 Te at 1.87 Å (of which 1 Te is now 2.93 Å away), and lies 0.5 Å off the site, and one O atom has moved 2.3 Å towards the defect's site.", "At a charge of +3, HSE06 leaves a force of 0.9 eV/Å, net of any in the perfect cell, on an atom, so that state might gain up to some tenths of an eV by relaxing. With self-interaction taken out, the study in r²SCAN traps a hole 1.95 eV from the valence-band top, at a charge of 0. Methods can differ by half an eV or more on such a carrier, even on one structure.", "At a charge of +3 at least one starting structure didn't settle, or rearranged the whole cell, and is left out.", "No charge more positive than +3 was calculated, though it may reach one, so a level may be missing. Each charge's spin was chosen in PBEsol, at a k-point that splits degenerate levels, so a higher one may be the true one. Only the nearest neighbours are listed, so longer bonds may be left out.", "HSE06 often makes so wide a gap too narrow, by a few tenths of an eV or, in the widest, by over 2 eV, so levels may lie further from one edge or both than is given, and one just inside the true gap may be missed."]}, "run_times": {"this_property": ["Our DFT code, r²SCAN single point (10 atoms, 48 k-points): 10 s on 4 vCPUs (Intel Xeon 6975P-C).", "Our DFT code, HSE06 single point with band energies (10 atoms, 36 k-points, bands at 4 k-points): 57 s on 16 vCPUs (AMD EPYC).", "Our DFT code, r²SCAN single point with band energies (10 atoms, 108 k-points, bands at 4 k-points): 12 s on 4 vCPUs (AMD EPYC).", "Our DFT code, r²SCAN DFPT Γ-point phonons, permittivity and Born charges with their ground state (10 atoms, 48 k-points, further k-points of its own for the field's response): 4.5 min on 4 vCPUs (AMD EPYC 7R43).", "Our DFT code, r²SCAN DFPT Γ-point phonons with their ground state (10 atoms, 200 k-points): 18 s on 16 vCPUs (AMD EPYC 9R45).", "pydefect, finite-size charge corrections, 29 runs: 2 to 3 s each on 4 vCPUs, summing to 78 s.", "Its runs, timed or not, include those on the perfect crystal, and the semilocal search for the defect's structures."]}}